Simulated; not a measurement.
{"formula": "C4H4Br2CuN8O6", "space_group": "P2_1/c", "property": "band gap and magnetic moments under pressure", "method": {"name": "r²SCAN+rVV10, from cells of slightly less and more volume with the shape and atoms relaxed, at 0 K", "program": "dft", "known_error": "In our tests of r²SCAN on nine mostly stiff crystals without moments, the gap's dE/d ln V was on average 1.0 eV from the measured one and its dE/dP 7 meV per GPa, though a soft crystal's error per GPa can be many times that, and those tests say nothing of a magnet's slopes."}, "notes": ["The remaining notes are on the crystal's structure and ground state.", "Without a U, the gap in r²SCAN+rVV10 of a compound with moments on an open d shell can be several times too narrow.", "r²SCAN+rVV10 can choose the wrong magnetic order, or give one to a crystal that really has none."], "caution": "Some of these results are doubtful; see the notes after them.", "structure": {"cell": {"a": 9.355, "b": 6.646, "c": 9.238, "beta": 94.25}, "sites": [["Cu", "2a", 0, 0, 0], ["C", "4e", 0.228, 0.2041, 0.4596], ["C", "4e", 0.4032, 0.1839, 0.1096], ["O", "4e", 0.0254, 0.5304, 0.288], ["O", "4e", 0.1169, 0.6947, 0.0597], ["O", "4e", 0.3049, 0.5455, 0.2583], ["N", "4e", 0.1834, 0.1405, 0.0293], ["N", "4e", 0.293, 0.0686, 0.1234], ["N", "4e", 0.3674, 0.1718, 0.5062], ["N", "4e", 0.4413, 0.0073, 0.4641], ["H", "4e", 0.1674, 0.1163, 0.3783], ["H", "4e", 0.5082, 0.1688, 0.1662], ["Br", "4e", 0.1595, 0.6836, 0.2365]], "relaxed_in": "r²SCAN+rVV10", "starting_structure": "a measured one from the Crystallography Open Database"}, "values": {"gap_slope_with_pressure_meV_per_GPa": 19.5, "gap_slope_with_log_volume_eV": -0.49, "least_direct_gap_slope_with_log_volume_eV": -0.4, "log_moment_slope_with_log_volume": null, "hydrostatic_bulk_modulus_GPa": 25.2}, "ground_state": {"method": "r²SCAN+rVV10", "program": "dft", "energy_above_hull_meV_per_atom": 840, "band_gap_eV": 1.56, "magnetic_order": "ferromagnetic", "kind_of_order_is_decided_in_this_method": false}, "notes_on_the_results": {"notes": ["With 2% less and more volume (steps of 0.02 in ln V), and the shape and atoms relaxed, in the same magnetic order, the pressure changes by +0.54 and −0.47 GPa, which is a bulk modulus of 25.2 GPa. Each 1% of volume changes a by −0.04%, b by 0.40% and c by 0.62%, and the angles too.", "The r²SCAN+rVV10 gap changes by +9 meV when squeezed and by −11 meV when stretched, so dE/d ln V is −0.49 eV and dE/dP is 19.5 meV per GPa.", "The least direct gap changes by +5 meV when squeezed and by −11 meV when stretched, so its dE/d ln V is −0.40 eV and its dE/dP is 15.8 meV per GPa. The two sides differ, so that slope is rough.", "The moments are too weak for a slope, at 0.046 μB per atom. From the squeezed cell to the stretched one, the integral of the spin density's size is 0.046, 0.046 and 0.046 μB per atom.", "A slope of under 1 eV in the volume is within the method's error, so even its sign is unsure.", "The remaining notes are on the crystal's structure and ground state.", "The magnetic order is undecided, since the lowest states are too close to rank with confidence."]}, "run_times": {"this_property": ["r²SCAN+rVV10 relaxation in a fixed cell, 7 runs (50 atoms, 72 k-points, spin-polarised): from 75 s (5 steps) to 3.6 min (9 steps) on 16 vCPUs, summing to 20 min.", "r²SCAN+rVV10 single point with band energies, 3 runs (50 atoms, 72 k-points, bands at 42 k-points, spin-polarised): 55 to 87 s each on 16 vCPUs (Intel Xeon), summing to 3.5 min.", "Together these used 6.2 vCPU-hours."]}}